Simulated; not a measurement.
{"formula": "Sr2MgZn3Si4", "space_group": "P-4m2", "property": "Bader charges", "method": {"name": "r²SCAN, with Bader's analysis of the density", "program": "our DFT code", "known_error": "In our tests on over 100 crystals, our DFT code's and VASP's mean charges of an element differed by 0.01 e in the median, and by about 0.3 e at most, in perchlorates, where our DFT code's match a calculation with all the electrons."}, "notes": ["Sites are numbered by element in the order of the structure's list, and are given only where an element's atoms differ by 0.05 e or more.", "A Bader charge is not an oxidation state: in a salt it's usually smaller, and in an alloy it also counts how the atoms share the space.", "Our own script averages the atoms' charges, and gives any maximum of the density on a bond between two like atoms of a non-metal or metalloid to those atoms.", "Electrons between the atoms, as in an electride, count as an atom's unless the density has a maximum there."], "values": {"mean_charges_e": {"Sr": 1.37, "Mg": 1.55, "Zn": -0.06, "Si": -1.03}, "charges_of_unlike_sites_e": {"Si1": -0.51, "Si2": -0.51, "Si3": -1.55}, "mean_basin_volumes_Å3": {"Sr": 18.5, "Mg": 6.3, "Zn": 17.1, "Si": 26.0}}, "structure": {"cell": {"a": 4.306, "c": 10.721}, "sites": [["Sr", "2g", 0, 0.5, 0.257], ["Mg", "1a", 0, 0, 0], ["Zn", "1b", 0.5, 0.5, 0], ["Zn", "2g", 0, 0.5, 0.6293], ["Si", "1c", 0.5, 0.5, 0.5], ["Si", "1d", 0, 0, 0.5], ["Si", "2g", 0, 0.5, 0.8583]], "relaxed_in": "r²SCAN", "starting_structure": "a calculated one from the Alexandria database"}, "ground_state": {"method": "r²SCAN", "program": "our DFT code", "energy_above_hull_meV_per_atom": 49, "magnetic_order": "none"}, "run_times": {"this_property": ["Our DFT code, r²SCAN single point with Bader charges (10 atoms, 432 k-points): 27 s on 4 vCPUs (AMD EPYC)."]}}